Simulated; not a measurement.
{"formula": "ZnO", "space_group": "P6_3mc", "property": "a dopant's or impurity's charge states, levels and formation energy", "of": {"defect": "Ga on Zn's site"}, "series": ["Guests on Zn's site in ZnO (P6_3mc)", "Ga on Zn's site in different crystals"], "results": {"r²SCAN": {"method": {"name": "r²SCAN supercell at one k-point, searched from several starting structures in PBEsol, corrected for its size, and set against HSE06's band edges, with the energies of the states that are stable or nearly so from a larger supercell of 140 atoms", "program": "VASP 6.6.1 for the supercells and the alignment of the band edges, and our DFT code for the host's permittivities, gap in HSE06 and competing phases, with our own scripts for the search, the relaxations and the size correction", "known_error": "As it's run here, 16 levels of single donors were 0.12 eV from measured ones on average, or 39% of their mean depth. It gave no value for 4 more, which may be the harder ones. The tests of the method as it's run here weren't blind: the calculation, and our rules for which values count, were refined after results on those cases had been seen, though nothing was fitted to them. With earlier builds and no larger supercell, a blind test missed our pass mark on 20 donors, whose depths were 0.15 eV from measured ones on average (75% of the mean depth). Formation energies were checked only for 8 interstitial 3d metals in Si, and were 0.43 eV (16%) from measured ones on average, and mostly too low.", "formation_energies": "They are VASP's, all lowered by 0.07 eV, which is our DFT code's difference from it on single points at a charge of +1, each with its own elements. That is because VASP's PAW files here are lighter."}, "values": {"host_band_gap_in_HSE06_eV": 2.54, "stable_charges": [1, 0], "further_charges_may_be_stable": true, "transition_levels": [{"charges": "+1/0", "rests_on": "a hydrogen-like model with r²SCAN's band mass", "above_valence_band_eV": 2.51, "below_conduction_band_eV": 0.03, "kind": "shallow donor"}], "formation_energy_with_fermi_level_at_valence_band_top_eV": {"+1": -2.59, "0": -0.08}, "formation_energy_with_fermi_level_in_mid_gap_eV": -1.32, "growth_for_these_energies": {"favours_the_defect": "most", "chemical_potentials_from_elements_at_0_K_eV": {"Ga": -0.48, "Zn": 0.0}, "in_equilibrium_with": ["elemental Zn", "solid ZnGa₂O₄ from the Materials Project"]}}, "bader_charges": {"method": "Bader's partition of r²SCAN's density in our DFT code, on VASP's structures and spins, in units of e. They are usually much smaller than formal charges.", "by_the_cell's_charge": {"+1": {"guest": 1.92, "atom_that_it_replaces": 1.29, "nearest_neighbours": [{"element": "O", "count": 4, "mean_charge": -1.3, "in_the_perfect_crystal": -1.29}]}}}, "second_code": {"method": "Our DFT code repeated the stable states in r²SCAN as single points on VASP's structures and spins, with its own PAW files and its own energies of the elements. It then searched each for a lower electronic state, with the spin free and the atoms held. The structures, the band edges, any change in a larger supercell and any hydrogen-like estimate are taken from the first calculation, so those aren't checked.", "formation_energy_from_the_elements_in_mid_gap": {"VASP_eV": -1.74, "dft_eV": -1.8, "difference_as_percent": -4.0}, "search_by_charge": {"+1": "It found no state more than 0.05 eV lower."}}}, "HSE06": {"method": {"name": "HSE06 supercell at one k-point, with the atoms relaxed from where r²SCAN left them after a search in PBEsol, and corrected for its size, with r²SCAN's changes of energy in a larger supercell of 140 atoms", "program": "Our DFT code, after the semilocal runs in VASP 6.6.1, with our own scripts for the search, the relaxations and the size correction", "known_error": "As it's run here, 19 levels of single donors were 0.10 eV from measured ones on average, or 32% of their mean depth. It gave no value for 1 more, which may be the harder ones. The tests of the method as it's run here weren't blind: the calculation, and our rules for which values count, were refined after results on those cases had been seen, though nothing was fitted to them. With an earlier build of VASP, no larger supercell and the atoms held, a blind test missed our pass mark on 20 donors, whose depths were 0.13 eV from measured ones on average (59% of the mean depth)."}, "values": {"host_band_gap_eV": 2.54, "stable_charges": [1, 0], "further_charges_may_be_stable": true, "transition_levels": [{"charges": "+1/0", "rests_on": "a hydrogen-like model with r²SCAN's band mass", "above_valence_band_eV": 2.51, "below_conduction_band_eV": 0.03, "kind": "shallow donor"}]}}, "DD-RSH-CAM": {"method": {"name": "DD-RSH-CAM supercell at one k-point, with the atoms relaxed from where r²SCAN left them after a search in PBEsol, and corrected for its size, with r²SCAN's changes of energy in a larger supercell of 140 atoms", "program": "Our DFT code, after the semilocal runs in VASP 6.6.1, with our own scripts for the search, the relaxations and the size correction", "known_error": "As it's run here, 20 levels of single donors were 0.15 eV from measured ones on average, or 50% of their mean depth, and mostly too deep. The tests of the method as it's run here weren't blind: the calculation, and our rules for which values count, were refined after results on those cases had been seen, though nothing was fitted to them. With an earlier build of VASP, no larger supercell and the atoms held, a blind test missed our pass mark on 17 donors, whose depths were 0.19 eV from measured ones on average (79% of the mean depth)."}, "values": {"host_band_gap_eV": 3.94, "stable_charges": [1, 0], "further_charges_may_be_stable": true, "transition_levels": [{"charges": "+1/0", "rests_on": "a hydrogen-like model with r²SCAN's band mass", "above_valence_band_eV": 3.91, "below_conduction_band_eV": 0.03, "kind": "shallow donor"}]}}}, "agreement": "The functionals r²SCAN, HSE06 and DD-RSH-CAM agree that this defect can turn positive (a donor level), and that it is stable at a charge of +1 and 0. A level counts here however deep it is, and needn't dope the crystal. Further charges may be stable in each. The one level that can be compared is (+1/0): r²SCAN, HSE06 and DD-RSH-CAM make it shallow by the same hydrogen-like model, and differ by under 1% of the gap. These results aren't independent: the hybrids start from r²SCAN's structures and spins, or from each other's, and try no other charge, and r²SCAN takes HSE06's band edges.", "formation_energy_from_the_elements_in_mid_gap": {"about": "The guest comes from its element at 0 K, and any atom that it replaces returns to its own, so no compound limits their chemical potentials. The Fermi level is in the middle of HSE06's gap, and each method has its own lowest charge there. The elements have r²SCAN's structures and magnetic orders in each method, but for weak moments and moves worth under 0.05 eV, and any change that r²SCAN found in a larger supercell is added in each. Unless it's noted otherwise, the r²SCAN and rev-vdW-DF2 values are VASP's, shifted by our DFT code's difference from it on single points in r²SCAN. The HSE06 value comes from the same code and supercells as its levels, with no dispersion forces. The rev-vdW-DF2 value comes from single points in VASP on r²SCAN's structures and spins, at each charge within 0.5 eV of the lowest in r²SCAN. HSE06's and rev-vdW-DF2's formation energies haven't been checked against measurements.", "r²SCAN": {"program": "VASP, shifted towards our DFT code", "charge": 1, "energy_eV": -1.8}, "HSE06": {"program": "our DFT code", "charge": 1, "energy_eV": -1.84, "by_charge_with_fermi_level_at_valence_band_top_eV": {"+1": -3.11}}, "rev-vdW-DF2": {"program": "VASP, shifted towards our DFT code", "charge": 1, "energy_eV": -1.79}, "agreement": {"on_the_sign": "they agree", "spread_eV": 0.05, "spread_as_percent_of_the_mean_size": 3}}, "explaining_quantities": {"about": "These are for the first supercell, and the charges that came out stable, except those whose energy is only an estimate. Each functional relaxes from the last one's structure, and stops once it's predicted to gain under 8 meV more (16 in r²SCAN, after its first step), so distances may be a few hundredths of an Å off its own minimum, or still the last one's. One k-point can split bonds that should be equal, by as much as 6% for a soft centre in a narrow gap, and so a splitting of that size doesn't show a real distortion. A guest's move off its site may be false too. Orbitals are Kohn–Sham ones at the supercell's one k-point, which misses the band edges, and count from that functional's own valence-band top with no correction for the cell's charge, so they aren't transition levels. The nearest atoms needn't all be bonded.", "host_band_edges_on_r²SCAN's_structure_with_the_mean_potentials_aligned": {"r²SCAN": {"valence_band_top_eV": 0.0, "conduction_band_bottom_eV": 1.23}, "HSE06": {"valence_band_top_eV": -0.91, "conduction_band_bottom_eV": 1.63}}, "host_static_permittivity_in_r²SCAN_principal_values": [8.8, 8.8, 9.7], "r²SCAN": {"moments_and_shares": "within VASP's atomic spheres", "nearest_atoms_of_the_replaced_atom_Å": {"O": [1.97, 1.97, 1.97, 1.98]}, "by_charge": {"+1": {"nearest_atoms_Å": {"O": [1.86, 1.86, 1.86, 1.86]}, "guest_off_its_site_Å": 0.01, "largest_move_of_a_host_atom_Å": 0.12, "the_cell's_moment_μB": 0, "highest_filled_orbital": {"eV": -0.17, "percent_on_the_guest": 0}, "lowest_empty_orbital": {"eV": 2.02, "percent_on_the_guest": 2}}}}, "HSE06": {"moments_and_shares": "Hirshfeld's and Voronoi's, in our DFT code", "nearest_atoms_of_the_replaced_atom_Å": {"O": [1.97, 1.97, 1.97, 1.98]}, "by_charge": {"+1": {"nearest_atoms_Å": {"O": [1.87, 1.87, 1.87, 1.87]}, "guest_off_its_site_Å": 0.01, "largest_move_of_a_host_atom_Å": 0.12, "the_cell's_moment_μB": 0, "highest_filled_orbital": {"eV": -0.19, "percent_on_the_guest": 0}, "lowest_empty_orbital": {"eV": 3.3, "percent_on_the_guest": 2}}}}, "DD-RSH-CAM": {"moments_and_shares": "Hirshfeld's and Voronoi's, in our DFT code", "nearest_atoms_of_the_replaced_atom_Å": {"O": [1.97, 1.97, 1.97, 1.98]}, "by_charge": {"+1": {"nearest_atoms_Å": {"O": [1.85, 1.85, 1.85, 1.86]}, "guest_off_its_site_Å": 0.01, "largest_move_of_a_host_atom_Å": 0.13, "the_cell's_moment_μB": 0, "highest_filled_orbital": {"eV": -0.21, "percent_on_the_guest": 0}, "lowest_empty_orbital": {"eV": 4.7, "percent_on_the_guest": 2}}}}}, "structure": {"host": {"relaxed_in": "r²SCAN", "relaxed_by": "our DFT code", "cell": {"a": 3.235, "c": 5.212}, "sites": [["Zn", "2b", "1/3", "2/3", 0], ["O", "2b", "1/3", "2/3", 0.3796]], "starting_structure": "a measured one from the Crystallography Open Database"}, "defect_in_r²SCAN": {"supercell_vectors_Å": [[9.706, 0.0, 0.0], [4.853, 8.406, 0.0], [0.0, 0.0, 10.423]], "the_16_nearest_atoms_from_the_guest_by_charge_Å": {"+1": [["O", 1.53, -0.88, -0.6], ["O", -1.53, -0.88, -0.6], ["O", 0.0, 1.76, -0.6], ["O", 0.0, 0.0, 1.86], ["O", 0.0, 0.0, -3.21], ["Zn", 1.64, -0.95, 2.61], ["Zn", 0.0, 1.89, 2.61], ["Zn", -1.64, -0.95, 2.61], ["Zn", 1.62, -0.94, -2.63], ["Zn", 0.0, 1.87, -2.64], ["Zn", -1.63, -0.94, -2.64], ["Zn", -1.62, -2.82, -0.01], ["Zn", -3.25, 0.01, -0.01], ["Zn", 1.62, -2.82, -0.01], ["Zn", -1.63, 2.82, -0.01], ["Zn", 3.26, 0.02, -0.01]]}}}, "notes": {"on all the methods": ["Charges from +1 to −1 were calculated, in a supercell of 72 atoms whose images lie 9.7 Å apart. There, at one mean-value k-point, away from Γ, VASP relaxed 14 defect structures with PBEsol, and then, with r²SCAN, the best at each charge that the defect held. A relaxation stops, often at its first step in the second functional, once it is predicted to gain under 4 meV more in the first or 8 meV in the second (16 after its first step), and that gain is counted. One that runs out of steps may have up to 50 meV left. The size correction (after Kumagai and Oba) uses a static permittivity of 8.8 to 9.7 by axis. Of the structures in PBEsol, 4 began from random distortions, at a charge of +1. Where PBEsol left other forms near the best there, the lowest few were relaxed in r²SCAN too. That stage found no clearly lower state that is counted.", "At a charge of −1 the extra electrons spread widely from each of the search's usual starting structures that settled in PBEsol, whose conduction band lies too low. So four distorted starting structures were relaxed again at a k-point where that band lies 1.32 eV higher. None gave a settled structure with those electrons localised in the gap. A DX centre isn't ruled out.", "Only the nearest neighbours are listed, so longer bonds may be left out.", "Every value leaves out spin–orbit coupling, which in r²SCAN narrows the host's gap by 0.02 eV (2%).", "The host was relaxed with its symmetry kept. On a coarser k-mesh that both codes took, VASP's gap with the supercell's PAW files differs from our DFT code's in HSE06 by −0.058 eV (−2.3%), and in DD-RSH-CAM by −0.083 eV (−2.1%). The conduction-band bottom is set by our DFT code's gap, so depths below it from VASP's cells would change by as much against VASP's own.", "DD-RSH-CAM's share of exact exchange comes from the electronic permittivity in r²SCAN, and wasn't made self-consistent. Fitted to the screening in the random-phase approximation on r²SCAN's bands, its inverse range is 1.40 Å⁻¹.", "The search can still miss a lower structure. In 91 settled defects of a random sample, twelve further random starting structures at each charge that they held lowered the least energy at some Fermi level by over 0.1 eV in 11, in r²SCAN's first supercell. The median of those falls was 0.4 eV (17% of the gap), and the largest 1.9 eV. Counting unstable charges too, 27 of 424 states fell by over 0.1 eV. This record's values include no such further random structures.", "To scale any error here, 0.1 eV is 3.9% of this crystal's gap in HSE06. The tests and other runs of ours that the methods' notes cite mostly used earlier builds of the programs."], "on r²SCAN": ["Aligned by the mean electrostatic potential, HSE06's valence-band top lies 0.92 eV below r²SCAN's, and its conduction-band bottom 0.40 eV above r²SCAN's, whose gap is 1.23 eV with the supercell's settings. Unless it is said below, a deep level stays put while those edges move, so its depth changes by that edge's shift.", "With r²SCAN, VASP also relaxed the states that are stable or nearly so in a larger supercell, of 140 atoms whose images lie 12.4 Å apart, and corrected them likewise. That changed their energies by −0.03 eV at +1. The results include those changes, while the structures are the first cell's. Any other charge takes the change of the nearest one that was repeated. Counting from the valence-band top, the first cell alone gave (+1/0) shallow, about 0.034 eV from the conduction-band bottom by a hydrogen-like model.", "The level (+1/0) is shallow: no deeper state of its electron was found by a search that began in PBEsol, and a hydrogen-like model with a calculated band mass of 0.2 free-electron masses binds it by roughly 0.034 eV.", "At a charge of +1, it has 4 O at 1.86 Å, where Zn had 4 O at 1.97 Å.", "O₂ is taken as no richer than at 1000 K and 1 bar, and all else is at 0 K. When neutral it costs about nothing, so it mixes freely with the host.", "HSE06 often makes so wide a gap too narrow, by a few tenths of an eV or, in the widest, by over 2 eV, so levels may lie further from one edge or both than is given, and one just inside the true gap may be missed. The edges' error also passes into the formation energies of charged states, and of those with a shallow or localised carrier.", "The chemical potentials rest on energies at 0 K in r²SCAN, by our DFT code, of the elements, the host and any competing phases, each relaxed within its symmetry and searched for lower magnetic states in small cells. Those phases were picked from lists of known and predicted crystals by earlier calculations and learned potentials' estimates, so one may have been missed. Unmeasured cells that seem to be only the host with a little of the guest weren't counted."], "on HSE06": ["Our DFT code then relaxed the perfect cell and two of the defect's structures in HSE06, on the same lattice. The perfect cell's atoms moved by up to 0.01 Å, which gained 0.00 eV, and the defect's structures were given the same moves beforehand. The valence-band top and the gap of 2.54 eV are HSE06's by our DFT code for the crystal's own cell, whose atoms were relaxed likewise, but on a k-mesh and with its symmetry kept. That hardly changed the gap.", "At each structure's end our DFT code searched for a lower electronic state, with the net spin free. The atoms were held in that search, so it can miss a state that is lower only once they have moved. For the states that count it found none more than 0.03 eV lower.", "With r²SCAN, VASP also relaxed the states that are stable or nearly so in a larger supercell, of 140 atoms whose images lie 12.4 Å apart, and corrected them likewise. That changed their energies by −0.03 eV at +1. HSE06 wasn't run in that cell, and its energies at those charges are given the same changes. Any other charge takes the change of the nearest one that was repeated.", "As the Fermi level rises through the gap, the defect's charge goes from +1 to 0. (+1/0) is shallow: no deeper state of its electron was found, and a hydrogen-like model with a calculated band mass of 0.2 free-electron masses binds it by roughly 0.034 eV. No negative state was found to be stable in the gap.", "Counting from the valence-band top, the study from r²SCAN's energies, in the same gap, has (+1/0) shallow, about 0.034 eV from the conduction-band bottom by a hydrogen-like model.", "At a charge of +1, it has 4 O at 1.87 Å, where Zn had 4 O at 1.97 Å.", "In HSE06 some of the charge is in a band at a charge of 0, so that state is left out.", "The defect's own relaxation in HSE06 gained 0.00 eV at +1.", "These further numbers aren't settled. A state at a charge of 0 isn't counted, since some of the charge is in a band. If it is counted, then by HSE06's own states, at +1 and 0, (+1/0) lies 0.44 eV inside the conduction band. The energy of so spread an electron depends on the cell. At its one k-point, the perfect crystal's lowest empty level lies 0.87 eV above the conduction-band bottom, and the electron gains up to 0.15 eV by exchange with itself.", "A shallow level's depth isn't the hybrid's own, since the model takes the mass and permittivity that the study in r²SCAN used. HSE06 often makes so wide a gap too narrow, by a few tenths of an eV or, in the widest, by over 2 eV, so levels may lie further from one edge or both than is given, and one just inside the true gap may be missed."], "on DD-RSH-CAM": ["Our DFT code then relaxed the perfect cell and two of the defect's structures in DD-RSH-CAM, on the same lattice. The perfect cell's atoms moved by up to 0.01 Å, which gained 0.01 eV, and the defect's structures were given the same moves beforehand. The valence-band top and the gap of 3.94 eV are DD-RSH-CAM's by our DFT code for the crystal's own cell, whose atoms were relaxed likewise, but on a k-mesh and with its symmetry kept. That hardly changed the gap. DD-RSH-CAM's share of exact exchange falls from 100% at short range to 23% at long range, which is the inverse of the crystal's electronic permittivity, and is half way between at 0.3 Å.", "At each structure's end our DFT code searched for a lower electronic state, with the net spin free. The atoms were held in that search, so it can miss a state that is lower only once they have moved. For the states that count it found none more than 0.03 eV lower.", "With r²SCAN, VASP also relaxed the states that are stable or nearly so in a larger supercell, of 140 atoms whose images lie 12.4 Å apart, and corrected them likewise. That changed their energies by −0.03 eV at +1. DD-RSH-CAM wasn't run in that cell, and its energies at those charges are given the same changes. Any other charge takes the change of the nearest one that was repeated.", "As the Fermi level rises through the gap, the defect's charge goes from +1 to 0. (+1/0) is shallow: no deeper state of its electron was found, and a hydrogen-like model with a calculated band mass of 0.2 free-electron masses binds it by roughly 0.034 eV. No negative state was found to be stable in the gap.", "Counting from the valence-band top, the study from r²SCAN's energies, in HSE06's gap of 2.5 eV, has (+1/0) shallow, about 0.034 eV from the conduction-band bottom by a hydrogen-like model.", "At a charge of +1, it has 4 O at 1.85 Å, where Zn had 4 O at 1.97 Å.", "In DD-RSH-CAM some of the charge is in a band at a charge of 0, so that state is left out.", "The defect's own relaxation in DD-RSH-CAM gained 0.01 eV at +1.", "These further numbers aren't settled. A state at a charge of 0 isn't counted, since some of the charge is in a band. If it is counted, then by DD-RSH-CAM's own states, at +1 and 0, (+1/0) lies 0.15 eV inside the conduction band. The energy of so spread an electron depends on the cell. At its one k-point, the perfect crystal's lowest empty level lies 0.88 eV above the conduction-band bottom, and the electron gains up to 0.43 eV by exchange with itself.", "A shallow level's depth isn't the hybrid's own, since the model takes the mass and permittivity that the study in r²SCAN used. In our tests on oxides of Zn, Cd or main-group metals, DD-RSH-CAM's gap was usually wider than the measured one, in nine of them by 0.7 eV on average. So this gap may be too wide, and levels may lie nearer one edge or both than is given."]}, "run_times": ["HSE06 single point, with a search for lower states, in our DFT code (72 atoms): 217 s on 8 vCPUs (AMD EPYC).", "HSE06 relaxation, with a search for lower states, in our DFT code, 3 runs (72 atoms): 137 to 393 s each on 8 vCPUs (AMD EPYC).", "HSE06 band edges of the host in our DFT code (4 atoms): 7 s on 16 vCPUs (AMD EPYC).", "HSE06 relaxation of the host's own cell in our DFT code (4 atoms): 24 s on 8 vCPUs (Intel Xeon).", "HSE06 band edges of the host in our DFT code (4 atoms): 31 s on 8 vCPUs (Intel Xeon).", "DD-RSH-CAM single point, with a search for lower states, in our DFT code (72 atoms): 311 s on 8 vCPUs (AMD EPYC).", "DD-RSH-CAM relaxation, with a search for lower states, in our DFT code, 3 runs (72 atoms): 222 to 630 s each on 8 vCPUs (AMD EPYC).", "DD-RSH-CAM band edges of the host in our DFT code (4 atoms): 9 s on 16 vCPUs (AMD EPYC).", "DD-RSH-CAM relaxation of the host's own cell in our DFT code (4 atoms): 46 s on 8 vCPUs (Intel Xeon).", "DD-RSH-CAM band edges of the host in our DFT code (4 atoms): 44 s on 8 vCPUs (Intel Xeon).", "HSE06 single point of a reference in our DFT code, 2 runs (2 to 4 atoms): 28 to 37 s each on 8 vCPUs (AMD EPYC).", "r²SCAN single point, with a search for lower states, in our DFT code, 2 runs (72 atoms): 30 to 31 s each on 8 vCPUs (AMD EPYC).", "r²SCAN single point of a reference in our DFT code, 2 runs (2 to 4 atoms): 4 to 6 s each on 8 vCPUs (AMD EPYC)."]}